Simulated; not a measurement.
{"formula": "Cs2CdO2", "space_group": "C2/m", "property": "band gap", "method": {"name": "HSE06, without phonons or spin–orbit coupling, but for the values that name the coupling", "program": "dft", "known_error": "In our tests on 31 oxides and halides of Zn, Cd, Ga, In, Ge, Sn or Sb, HSE06's gap was nearly always narrower than the measured one, by 0.55 eV on average."}, "notes": ["HSE06's band edges were sought on its k-mesh, at points where the ground state's bands lie at or near their edges, and where its own levels pointed to a narrower gap. So a place that symmetry doesn't fix is usually taken from those bands, and is only rough.", "Coordinates of k are in the reciprocal axes of the conventional cell."], "values": {"band_gap_eV": 2.73, "gap_type": "indirect", "valence_top_at": "near k = (0.66, 0.06, −0.23)", "conduction_bottom_at": "Γ", "least_direct_gap_eV": 2.84, "least_direct_gap_at": "Γ", "band_gap_with_spin_orbit_eV": 2.73}, "structure": {"cell": {"a": 12.721, "b": 6.159, "c": 7.754, "beta": 120.31}, "sites": [["Cs", "4i", 0.0178, 0, 0.2565], ["Cs", "4i", 0.328, 0, 0.8966], ["Cd", "4i", 0.3582, 0, 0.3882], ["O", "4i", 0.1941, 0, 0.1364], ["O", "4i", 0.4881, 0, 0.6866]], "relaxed_in": "r²SCAN+rVV10", "starting_structure": "a calculated one from the Open Quantum Materials Database"}, "ground_state": {"method": "r²SCAN+rVV10", "program": "dft", "energy_above_hull_meV_per_atom": 37, "band_gap_eV": 1.84, "magnetic_order": "none"}, "notes_on_the_results": {"notes": ["Spin–orbit coupling doesn't change the gap in r²SCAN on this structure, and so is taken not to change HSE06's.", "The remaining notes are on the crystal's structure and ground state.", "The crystal lies 37 meV per atom above another structure of this formula, one built by analogy with a form of Rb₂CdO₂, in space group Pbcn."]}, "run_times": {"this_property": ["HSE06 single point with band energies (10 atoms, 36 k-points, bands at 4 k-points): 14 s on 16 vCPUs (AMD EPYC).", "r²SCAN single point, 2 runs (10 atoms): 9 s (36 k-points) and 19 s (144 k-points) on 4 vCPUs (AMD EPYC).", "r²SCAN single point with band energies (10 atoms, 36 k-points, bands at 80 k-points): 8 s on 16 vCPUs (AMD EPYC).", "r²SCAN single point with band energies, 2 runs (10 atoms, 36 k-points): 10 s (bands at 15 k-points) and 11 s (bands at 20 k-points) on 4 vCPUs (Intel Xeon).", "r²SCAN+SOC single point with band energies (10 atoms, 36 k-points, with a search for the band edges over many further k-points): 9 s on 16 vCPUs (AMD EPYC).", "Together these used 12 vCPU-minutes.", "Of these, the runs added for a study of the band edges with spin–orbit coupling (methods run: r²SCAN, r²SCAN+SOC) used 7.8 vCPU-minutes.", "A calculation may also rest on runs that weren't added for it."]}}